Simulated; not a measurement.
{"formula": "Rh5AuZn6", "space_group": "Immm", "property": "electric field gradients and quadrupole couplings", "method": {"name": "r²SCAN", "program": "dft", "known_error": "These runs use's own PAW data, which differ from the ground state's."}, "notes": ["The gradients are for atoms at rest. Vzz is the tensor's principal value of largest size. A coupling is the size of eQVzz/h, for the isotope's tabulated quadrupole moment Q (Stone, IAEA, INDC(NDS)-0833, 2021). A site's number counts its element's sites in the structure's order.", "Spin–orbit coupling is left out, which can move the gradients at and beside Au. In our tests it moved some heavy elements' by next to nothing, and Bi's in Bi₂Se₃ by over half."], "caution": "Some of these results are doubtful; see the notes after them.", "values": {"sites": {"Rh1": {"Vzz_1e21_V_per_m2": 3.34, "asymmetry": 0.12}, "Rh2": {"Vzz_1e21_V_per_m2": -1.61, "asymmetry": 0.14}, "Rh3": {"Vzz_1e21_V_per_m2": 0.65, "asymmetry": 0.72}, "Au": {"Vzz_1e21_V_per_m2": -4.58, "asymmetry": 0.67, "Vzz_axis": "along a", "isotope": "197Au", "quadrupole_coupling_size_MHz": 60.6, "highest_NQR_line_MHz": 32.4}, "Zn1": {"Vzz_1e21_V_per_m2": 1.44, "asymmetry": 0.81, "isotope": "67Zn", "quadrupole_coupling_size_MHz": 4.24, "highest_NQR_line_MHz": 1.16}, "Zn2": {"Vzz_1e21_V_per_m2": 1.31, "asymmetry": 0.03, "isotope": "67Zn", "quadrupole_coupling_size_MHz": 3.86, "highest_NQR_line_MHz": 1.16}}}, "structure": {"cell": {"a": 4.239, "b": 6.048, "c": 12.716}, "sites": [["Rh", "2a", 0, 0, 0], ["Rh", "4i", 0, 0, 0.3389], ["Rh", "4j", 0.5, 0, 0.1686], ["Au", "2d", 0.5, 0, 0.5], ["Zn", "4h", 0, 0.2643, 0.5], ["Zn", "8l", 0, 0.2425, 0.1708]], "relaxed_in": "r²SCAN", "starting_structure": "a calculated one from the Alexandria database"}, "ground_state": {"method": "r²SCAN", "program": "dft", "energy_above_hull_meV_per_atom": 0, "magnetic_order": "none"}, "notes_on_the_results": {"notes": ["By Löwdin's projections in the DFT code, Au's d orbitals hold 9.74 electrons, and dxy + dx²−y² − (dxz + dyz)/2 − dz² is 0.00, with z along the axis of Vzz. These counts move charge from anions to cations, so they compare only between sites with like neighbours, and to about 0.03 electron. A positive imbalance makes Vzz more positive, but uneven p orbitals, which aren't counted, often outweigh it.", "The gradient at Au is less sure than the known error says. Those of linear gold(I) were 11 to 38% too small, and those of square-planar gold(III) up to 1.9 mm/s off, most of all where the measured one is near zero.", "At Rh1, Rh2, Rh3, Zn1 and Zn2, a coarser mesh of k-points may change the gradient by up to a quarter, or by 0.04 × 10²¹ V/m² where it is small.", "Where the asymmetry is near 1, Vzz's sign and axis say little."]}, "run_times": {"this_property": ["r²SCAN single point with electric field gradients (12 atoms, 1,125 k-points): 47 s on 4 vCPUs (Intel Xeon).", "r²SCAN single point with electric field gradients on a coarser k-mesh as a check (12 atoms, 540 k-points): 85 s on 4 vCPUs (Intel Xeon).", "r²SCAN single point (12 atoms, 540 k-points): 45 s on 4 vCPUs (AMD EPYC).", "Together these used 12 vCPU-minutes."]}}